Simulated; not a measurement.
{"formula": "TaRhPd", "space_group": "Cmcm", "property": "plasma frequency and Fermi velocity", "method": {"name": "r²SCAN", "program": "The DFT code and BoltzTraP2 26.3.1", "known_error": "In our tests on 28 metals, its plasma frequencies missed the measured ones by 13% in the median and were mostly too high, most of all in the magnets Fe and FeSn, at 1.7 and 2.6 times the measured."}, "notes": ["BoltzTraP2 interpolated the bands from 375 irreducible k-points. The sums over the Fermi surface are at 300 K, without spin–orbit coupling. The plasma frequency is Drude's, unscreened. All electrons are taken to have one mean free path λ, which isn't calculated. Correlations that make electrons heavier are left out."], "structure": {"cell": {"a": 3.203, "b": 13.462, "c": 4.282}, "sites": [["Ta", "4c", 0, 0.0987, 0.25], ["Rh", "4c", 0, 0.4351, 0.25], ["Pd", "4c", 0, 0.7617, 0.25]], "relaxed_in": "r²SCAN", "starting_structure": "a calculated one from the Alexandria database"}, "values": {"plasma_frequency_eV": 3.36, "rms_fermi_velocity_1e5_m_per_s": 4.93, "resistivity_times_mean_free_path_1e-16_ohm_m2": 23.0, "lowest_plasma_frequency_eV": 1.58, "highest_plasma_frequency_eV": 4.52, "resistivity_times_mean_free_path_along_best_axis_1e-16_ohm_m2": 12.2, "resistivity_times_mean_free_path_along_worst_axis_1e-16_ohm_m2": 103}, "ground_state": {"method": "r²SCAN", "program": "dft", "energy_above_hull_meV_per_atom": 9, "magnetic_order": "none"}, "notes_on_the_results": {"notes": ["The plasma frequency is 4.52 eV along a, 3.31 along c and 1.58 along b, with a root mean square of 3.36. On their own k-mesh, these sums have 0.27 states per eV and atom at the Fermi level.", "The resistivity times λ is 12.2 × 10⁻¹⁶ Ω m² along a, 25.8 along c and 103 along b, with a harmonic mean of 23.0."]}, "run_times": {"this_property": ["r²SCAN single point with band energies, 2 runs (6 atoms, 480 k-points): 16 s (bands at 168 k-points) and 19 s (bands at 320 k-points) on 4 vCPUs (AMD EPYC).", "r²SCAN single point with band energies (6 atoms, 480 k-points, bands at 375 k-points): 9 s on 16 vCPUs (AMD EPYC).", "BoltzTraP2, band interpolation and Boltzmann transport, 2 runs (6 atoms, 5 bands): 5 s (168 irreducible k-points) and 6 s (375 irreducible k-points) on 4 vCPUs (AMD EPYC).", "Together these used 5.5 vCPU-minutes."]}}